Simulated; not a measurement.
{"formula": "Sr3Cu2Cd2Sb4", "space_group": "P-3m1", "property": "refractive index and optical absorption", "method": {"name": "r²SCAN+rVV10 by independent particles, moved to HSE06's gap, without excitons, local fields, phonons or spin–orbit coupling", "program": "dft", "known_error": "In our tests on 54 crystals with direct gaps over 1.2 eV, it missed the refractive index measured below the gap by 3% on average, while Abbe numbers were about a quarter too high, and absorption near the edge was often only half the measured."}, "notes": ["If p, d or f levels of Sb form a band edge, spin–orbit coupling mixes them, which can brighten a weak or forbidden transition, though not one that parity forbids, and can shrink the spread between polarisations.", "The onsets share the error of HSE06's gap. In our tests on 80 compounds of Cu or Ag, HSE06 missed the measured gap by 0.35 eV on average, and was usually too narrow.", "The remaining notes are on the crystal's structure and ground state.", "With spin–orbit coupling a gap in r²SCAN+rVV10 is usually too narrow, so it needn't be nearer the real one than the gap without."], "caution": "Some of these results are doubtful; see the notes after them.", "structure": {"cell": {"a": 4.589, "c": 16.632}, "sites": [["Sr", "1a", 0, 0, 0], ["Sr", "2c", 0, 0, 0.2605], ["Cu", "2d", "1/3", "2/3", 0.1317], ["Cd", "2d", "1/3", "2/3", 0.5598], ["Sb", "2d", "1/3", "2/3", 0.3804], ["Sb", "2d", "1/3", "2/3", 0.8698]], "relaxed_in": "r²SCAN+rVV10", "starting_structure": "a calculated one from the Alexandria database"}, "values": {"refractive_index_at_long_wavelengths": 3.43, "electronic_permittivity": 11.8, "refractive_index_at_589_nm": 4.64, "refractive_index_at_589_nm_by_polarisation": {"across c": 4.74, "along c": 4.45}, "birefringence_at_long_wavelengths": 0.223, "birefringence_at_589_nm": 0.29, "abbe_number": null, "onset_of_direct_absorption_at_1_per_μm_eV": 1.49, "onset_above_band_gap_eV": 0.8, "onset_of_direct_absorption_at_10_per_μm_eV": 2.15, "direct_absorption_at_589_nm_per_μm": 6.8, "efficiency_of_an_ideal_solar_cell_0.5_μm_thick_by_direct_absorption_percent": 12.0}, "ground_state": {"method": "r²SCAN+rVV10", "program": "dft", "energy_above_hull_meV_per_atom": 12, "magnetic_order": "none"}, "notes_on_the_results": {"notes": ["Every transition is moved up by 0.33 eV, which makes the least direct gap 0.94 eV, as in HSE06. The band gap in HSE06 is 0.69 eV, and without phonons nothing is absorbed between the two.", "The transition across r²SCAN+rVV10's least direct gap, at Γ, is forbidden or nearly so: its Kane energy 2|p|²/m is under 0.01 eV. The first transition at that point whose mean Kane energy is 1 eV or more lies 0.41 eV higher.", "Direct absorption that is under 1 per μm, but can still matter in a thick piece, begins at the least direct gap of 0.94 eV.", "Some polarisation reaches 1 per μm at 1.45 eV, and at 2.14 eV all of them do, a spread of 0.70 eV. By axis, it is first reached at 1.45 eV across c and 2.14 eV along c.", "Up to 8 eV, the mean ε₂, smoothed by 0.1 eV, has a peak of 23 at 2.6 eV.", "Light of 589 nm lies above the direct gap, so the index there is the real part of a complex one, which we haven't tested and which can change fast with the wavelength. The mean index rises by 1.1061 from 656 to 486 nm, for an Abbe number of 3.3, which doesn't count, since the crystal absorbs at or near those wavelengths.", "Sunlight (AM1.5G) offers 61.0 mA/cm² above the band gap of 0.69 eV, of which a film 500 nm thick on a mirror, with no reflection at its front, absorbs 33.0 by direct transitions. With only the radiative loss of a perfect absorber with that gap, a film's efficiency would be 12.0%.", "Spin–orbit coupling, which is left out, narrows the least direct gap by 0.19 eV, and may move the onsets by as much. The absorption at 589 nm could then be much stronger. A solar cell's efficiency could be far from this one.", "The remaining notes are on the crystal's structure and ground state.", "In r²SCAN+rVV10, a gap as narrow as this crystal's is often half the real one, or less."]}, "run_times": {"this_property": ["HSE06 single point (11 atoms, 72 k-points): 34 s on 16 vCPUs (Intel Xeon).", "r²SCAN+rVV10 single point with independent-particle optics (11 atoms, 144 k-points, 154 bands, k·p interpolation between the k-points): 96 s on 4 vCPUs (Intel Xeon).", "r²SCAN+rVV10 single point with independent-particle optics (11 atoms, 144 k-points, 1 k-point for the optics, 33 empty bands): 60 s on 4 vCPUs (Intel Xeon).", "Together these used 19 vCPU-minutes."]}}